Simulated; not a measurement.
{"material": "amorphous Zr₀.₉Ti₀.₁O₂ on 4H-SiC", "family": "amorphous insulators on GaN and silicon carbide", "design": {"channel": "4H-SiC", "host": "Zr", "guest": "Ti", "share": 0.1, "nitrogen": 0}, "what": "one cell of amorphous Zr₀.₉Ti₀.₁O₂", "formula": "Ti3Zr30O66", "method": "Quenched from the melt with the learned potential PET-MAD, which also gave the vibrations, and relaxed with its cell in r²SCAN (our DFT code). The gap with vibrations is from one snapshot, so its difference from the gap at rest is noisy. A gap is at Γ. It passes over one filled level for every 20 anions, and up to as many empty ones that are spread over fewer than ten atoms. The optical permittivity is from r²SCAN in VASP.", "check_against_measurements": {"summary": "Barriers for holes were compared with 18 photoemission values from three groups, mostly of simple oxides on GaN. A change of insulator within one group's values was 0.63 eV off, against 1.03 eV for predicting no change, but among the metal oxides alone it was hardly better than predicting no change. Barriers for electrons failed the same check (1.6 eV off, no better than no change), and oxynitrides, the interface's own dipole and the other properties are unchecked.", "properties": {"barrier for holes": {"bar": "missed, with an error in a change of 0.63 eV, where 0.5 was allowed and predicting no change gives 1.03", "least_change_taken_as_resolved": "0.65 eV"}}, "failed": {"barrier for electrons": "an error in a change of 1.63 eV, against a bar of 0.50 and 1.60 for predicting no change"}}, "known_limit": "Against 12 measured cases on GaN and SiC, ten of this method's conduction edges were within about 0.8 eV, as often high as low. MgO's was about 3 eV too low, and that of an oxide of Al and Ti 1.5 eV too high. So a change in the barrier for electrons between insulators was no better than predicting none.", "caveats": ["By our own rule, a cell is partly crystallised if its cations' strongest Bragg peak is over half a perfect crystal's. Glassy ones have 0.15 to 0.4 of it, and some lie between.", "The hybrid's gaps of these glasses can miss those of real films by about 2 eV either way. Silica's is 9.9 eV against a measured 8.9 (Afanas'ev and Stesmans, 2000), and MgO's barriers on GaN are 2.3 eV for holes and 0.1 for electrons, against a measured 1.2 and 2.8 (Supardan and colleagues, 2019)."], "quench_ps": 14.1, "partly_crystallised": false, "density_g_cm3": 5.217, "optical_permittivity_zz": 4.618, "gap_ev": {"r2scan": 3.908, "hse06": 5.14, "dielectric_dependent_pbe0": 5.58, "dielectric_dependent_pbe0_with_vibrations": 5.108}, "cations": {"Ti": {"anions_around": 5.667, "median_bond_angstrom": 1.995}, "Zr": {"anions_around": 6.6, "median_bond_angstrom": 2.134}}, "largest_force_left_ev_angstrom": 0.059, "structure_from_learned_potential": {"lattice_angstrom": [[10.771, 0.0, 0.0], [0.0, 10.771, 0.0], [0.0, 0.0, 10.771]], "sites_fractional": [["O", 0.0814, 0.0485, 0.1192], ["Zr", 0.1122, 0.1981, 0.541], ["Zr", 0.4315, 0.9204, 0.1518], ["O", 0.2102, 0.8748, 0.4398], ["O", 0.5207, 0.0315, 0.5115], ["O", 0.3419, 0.2353, 0.9106], ["O", 0.7551, 0.3633, 0.3641], ["Zr", 0.3386, 0.2266, 0.7249], ["O", 0.2301, 0.9445, 0.7915], ["O", 0.7768, 0.9784, 0.6384], ["Zr", 0.0508, 0.5471, 0.491], ["O", 0.6347, 0.7538, 0.9143], ["O", 0.8266, 0.1182, 0.4083], ["O", 0.4406, 0.7153, 0.3905], ["O", 0.344, 0.0179, 0.3083], ["Zr", 0.9548, 0.7366, 0.1297], ["O", 0.3665, 0.8337, 0.9535], ["O", 0.9589, 0.2143, 0.6781], ["Zr", 0.1523, 0.8573, 0.6224], ["O", 0.0236, 0.8283, 0.2667], ["O", 0.4167, 0.4146, 0.2143], ["Zr", 0.9219, 0.3785, 0.7591], ["O", 0.1633, 0.702, 0.7472], ["O", 0.8054, 0.0359, 0.9015], ["Zr", 0.6339, 0.7432, 0.3128], ["O", 0.4471, 0.0485, 0.7914], ["O", 0.3455, 0.8448, 0.6197], ["O", 0.4214, 0.6785, 0.7669], ["Zr", 0.4382, 0.2083, 0.4409], ["O", 0.8343, 0.9715, 0.1404], ["Zr", 0.1476, 0.9659, 0.2848], ["Zr", 0.9242, 0.1267, 0.0463], ["O", 0.5068, 0.2399, 0.6212], ["O", 0.9737, 0.5551, 0.1445], ["O", 0.0223, 0.5145, 0.6805], ["O", 0.4087, 0.4074, 0.7711], ["O", 0.8638, 0.5875, 0.4618], ["Zr", 0.7384, 0.889, 0.9959], ["O", 0.6645, 0.7046, 0.5152], ["O", 0.9214, 0.5197, 0.9045], ["O", 0.7321, 0.4553, 0.0965], ["Zr", 0.9293, 0.0366, 0.7427], ["Zr", 0.2862, 0.554, 0.7296], ["O", 0.0932, 0.1438, 0.35], ["O", 0.8863, 0.7826, 0.9517], ["Zr", 0.6211, 0.6122, 0.0367], ["Zr", 0.7157, 0.0376, 0.2845], ["O", 0.5324, 0.3005, 0.0486], ["Zr", 0.6901, 0.5036, 0.4815], ["Zr", 0.5048, 0.1402, 0.9613], ["O", 0.9694, 0.3024, 0.1781], ["Zr", 0.2859, 0.6776, 0.0369], ["O", 0.2905, 0.6205, 0.2048], ["O", 0.2065, 0.326, 0.106], ["Zr", 0.9854, 0.6845, 0.8175], ["O", 0.5891, 0.0013, 0.063], ["O", 0.2354, 0.5267, 0.9233], ["O", 0.7773, 0.8623, 0.3774], ["O", 0.2785, 0.3039, 0.4045], ["O", 0.2481, 0.8625, 0.1501], ["Zr", 0.1439, 0.3256, 0.2727], ["Zr", 0.3529, 0.392, 0.0219], ["O", 0.3496, 0.0526, 0.042], ["Zr", 0.6062, 0.0535, 0.6737], ["O", 0.7538, 0.7323, 0.1464], ["Ti", 0.8954, 0.432, 0.0576], ["O", 0.059, 0.0231, 0.59], ["Zr", 0.6179, 0.6803, 0.7283], ["Zr", 0.5992, 0.3551, 0.2322], ["O", 0.4477, 0.5601, 0.0142], ["Ti", 0.3963, 0.8676, 0.7832], ["Zr", 0.3515, 0.5363, 0.3574], ["Zr", 0.5988, 0.3809, 0.7516], ["O", 0.03, 0.7348, 0.5253], ["O", 0.6438, 0.5258, 0.8581], ["O", 0.1535, 0.5031, 0.3382], ["O", 0.5689, 0.5231, 0.6248], ["Zr", 0.1895, 0.9596, 0.978], ["O", 0.1076, 0.7597, 0.9906], ["O", 0.8105, 0.6893, 0.71], ["Zr", 0.8444, 0.7844, 0.5419], ["O", 0.5671, 0.87, 0.7178], ["O", 0.003, 0.3436, 0.4416], ["O", 0.518, 0.7487, 0.1441], ["O", 0.2913, 0.1262, 0.5649], ["Ti", 0.8775, 0.2573, 0.3324], ["O", 0.6255, 0.5552, 0.2997], ["O", 0.5636, 0.177, 0.2987], ["O", 0.0407, 0.0612, 0.8968], ["O", 0.775, 0.1939, 0.1845], ["O", 0.1846, 0.3159, 0.6794], ["O", 0.5179, 0.3878, 0.4208], ["O", 0.2559, 0.5577, 0.542], ["Zr", 0.4004, 0.892, 0.447], ["O", 0.9047, 0.2896, 0.9377], ["O", 0.557, 0.9196, 0.3031], ["O", 0.7679, 0.3938, 0.6557], ["O", 0.6283, 0.2002, 0.8179], ["O", 0.9783, 0.8541, 0.724]]}, "structure_after_r2scan": {"lattice_angstrom": [[10.758, 0.187, -0.2], [0.187, 10.752, -0.207], [-0.2, -0.207, 10.844]], "sites_fractional": [["O", 0.0795, 0.0546, 0.1189], ["Zr", 0.0941, 0.1905, 0.5497], ["Zr", 0.4338, 0.9276, 0.1512], ["O", 0.2111, 0.8813, 0.4373], ["O", 0.5139, 0.0232, 0.518], ["O", 0.3413, 0.2575, 0.9117], ["O", 0.77, 0.3566, 0.369], ["Zr", 0.334, 0.2361, 0.7241], ["O", 0.2252, 0.9473, 0.7889], ["O", 0.7686, 0.9735, 0.6328], ["Zr", 0.0519, 0.5435, 0.497], ["O", 0.6325, 0.7461, 0.9216], ["O", 0.8388, 0.1064, 0.4009], ["O", 0.4345, 0.7073, 0.3847], ["O", 0.3457, 0.0207, 0.311], ["Zr", 0.9393, 0.7482, 0.1332], ["O", 0.3671, 0.8421, 0.9518], ["O", 0.9403, 0.2029, 0.6737], ["Zr", 0.1512, 0.851, 0.6155], ["O", 0.0289, 0.8382, 0.2618], ["O", 0.437, 0.4294, 0.2204], ["Zr", 0.947, 0.3748, 0.7628], ["O", 0.1655, 0.7085, 0.7435], ["O", 0.7961, 0.0381, 0.8912], ["Zr", 0.6323, 0.7355, 0.3145], ["O", 0.4318, 0.0612, 0.7853], ["O", 0.3485, 0.8462, 0.6179], ["O", 0.4251, 0.6874, 0.7681], ["Zr", 0.4483, 0.2071, 0.4383], ["O", 0.8348, 0.9585, 0.1291], ["Zr", 0.1509, 0.9703, 0.2814], ["Zr", 0.9214, 0.1298, 0.0418], ["O", 0.5133, 0.2338, 0.6196], ["O", 0.969, 0.5659, 0.1432], ["O", 0.0256, 0.5225, 0.6862], ["O", 0.4079, 0.4071, 0.7468], ["O", 0.8633, 0.5843, 0.4739], ["Zr", 0.7313, 0.8945, 0.9777], ["O", 0.6598, 0.708, 0.5147], ["O", 0.9293, 0.5179, 0.9035], ["O", 0.7377, 0.4505, 0.0937], ["Zr", 0.9227, 0.0309, 0.7374], ["Zr", 0.2936, 0.5639, 0.733], ["O", 0.0896, 0.1481, 0.3523], ["O", 0.8814, 0.7795, 0.9515], ["Zr", 0.621, 0.6072, 0.0376], ["Zr", 0.7218, 0.0242, 0.2801], ["O", 0.5295, 0.2955, 0.0628], ["Zr", 0.6934, 0.501, 0.4862], ["Zr", 0.4928, 0.1449, 0.9629], ["O", 0.9663, 0.3028, 0.1768], ["Zr", 0.2928, 0.6849, 0.0374], ["O", 0.2779, 0.5981, 0.1869], ["O", 0.2044, 0.3348, 0.1158], ["Zr", 0.9924, 0.6838, 0.8214], ["O", 0.5867, 0.0019, 0.0621], ["O", 0.2356, 0.5356, 0.9174], ["O", 0.7818, 0.8509, 0.3759], ["O", 0.3037, 0.3208, 0.3792], ["O", 0.2535, 0.8642, 0.1487], ["Zr", 0.1421, 0.3239, 0.2783], ["Zr", 0.3489, 0.4032, 0.0418], ["O", 0.3426, 0.0609, 0.0424], ["Zr", 0.6013, 0.055, 0.6809], ["O", 0.7444, 0.7277, 0.1507], ["Ti", 0.9012, 0.436, 0.0571], ["O", 0.0538, 0.0153, 0.5892], ["Zr", 0.6218, 0.6801, 0.7354], ["Zr", 0.6124, 0.3488, 0.2377], ["O", 0.4485, 0.5571, 0.0052], ["Ti", 0.3926, 0.8748, 0.7853], ["Zr", 0.3412, 0.5338, 0.3529], ["Zr", 0.6074, 0.378, 0.7453], ["O", 0.0305, 0.7342, 0.5131], ["O", 0.6438, 0.5226, 0.8592], ["O", 0.1448, 0.505, 0.3382], ["O", 0.5747, 0.5254, 0.6262], ["Zr", 0.1849, 0.9589, 0.975], ["O", 0.1104, 0.7703, 0.9815], ["O", 0.8085, 0.6902, 0.7153], ["Zr", 0.8422, 0.7801, 0.5458], ["O", 0.572, 0.8795, 0.7462], ["O", 0.0103, 0.3442, 0.4498], ["O", 0.5021, 0.744, 0.1438], ["O", 0.2828, 0.1523, 0.5553], ["Ti", 0.8855, 0.2446, 0.3282], ["O", 0.6393, 0.5481, 0.3041], ["O", 0.5745, 0.1678, 0.3018], ["O", 0.0312, 0.0538, 0.8962], ["O", 0.7786, 0.1844, 0.1846], ["O", 0.1533, 0.3027, 0.7036], ["O", 0.5405, 0.377, 0.4256], ["O", 0.2542, 0.5545, 0.5454], ["Zr", 0.3997, 0.8871, 0.446], ["O", 0.9161, 0.2883, 0.9364], ["O", 0.5602, 0.9164, 0.3038], ["O", 0.7782, 0.3929, 0.6669], ["O", 0.616, 0.2045, 0.8267], ["O", 0.9735, 0.8467, 0.714]]}, "run_times": ["r²SCAN and HSE06 on the channel's crystal in our DFT code (8 atoms): 8 s on 16 vCPUs (Intel Xeon).", "melt, quench and vibrations of the glass with PET-MAD, 6 runs (99 atoms): 1,673 to 2,534 s each on 4 vCPUs (AMD EPYC, Intel Xeon).", "r²SCAN relaxation of the glass in our DFT code, 6 runs (99 atoms): 88 to 442 s each on 16 vCPUs (AMD EPYC, Intel Xeon).", "levels of the glass in our DFT code, once with HSE06 and twice with dielectric-dependent PBE0, 6 runs (99 atoms): 208 to 513 s each on 16 vCPUs (AMD EPYC, Intel Xeon).", "melt and quench of the insulator on the channel with PET-MAD, 10 runs (273 atoms): 1,395 to 2,057 s each on 16 vCPUs (AMD EPYC).", "r²SCAN relaxation of the stack in our DFT code, 10 runs (369 atoms): 196 to 669 s each on 16 vCPUs (Intel Xeon)."]}